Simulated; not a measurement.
{"material": "amorphous Mg₀.₉Ta₀.₁O₀.₇N₀.₃ on InGaAs₂", "family": "amorphous insulators on silicon, germanium and other cubic channels", "design": {"channel": "InGaAs2", "host": "Mg", "guest": "Ta", "share": 0.1, "nitrogen": 0.3}, "what": "one periodic stack of amorphous Mg₀.₉Ta₀.₁O₀.₇N₀.₃ and InGaAs₂(001), with two interfaces", "formula": "Ga24In24Mg82Ta9As40N31O70", "method": "A stack is periodic, with two abrupt interfaces on InGaAs₂(001), and has no native oxide, interlayer, hydrogen or fixed charge. Both of the channel's faces end in Ga and In. The insulator has just enough extra anions to take the electrons of the faces' cut bonds. The channel is an unstrained, ordered cell of eight atoms, and not a random alloy. The insulator was melted and quenched between the faces by the learned potential PET-MAD, with every mass set to 25 u, under restraints that keep the channel whole, its back bonds free of anions, the anions apart and the film unpolarised. Then r²SCAN relaxed it for up to about eight steps at one k-point, with the channel's inner planes held, and lined up the two sides by the potentials at their atoms. The insulator's edges are medians over 6 cells of the glass alone, which PET-MAD quenched and r²SCAN relaxed. They are from PBE0 with 1/ε∞ of exact exchange, in one snapshot of PET-MAD's zero-point and 300 K vibrations. The channel's edges are HSE06's at r²SCAN's lattice, with the valence edge raised as spin–orbit coupling raises r²SCAN's. The code is our DFT code, but for the channel's lattice and spin–orbit shift and the glass's ε∞, which are VASP's.", "check_against_measurements": {"summary": "This method failed its check, against internal photoemission from one group on 12 channels and photoemission from seven groups on silicon. Between channels, a change in the insulator's conduction edge over the channel's valence edge was 0.68 eV off (root mean square), where 0.5 was allowed and predicting no change gives 0.70. A change of insulator was 0.69 eV off for electrons, against 0.64, and 0.87 for holes, against 0.92. Without silica, both were about twice as far off as predicting no change. Against internal photoemission, the conduction edges of insulators other than silica lay 0.5 eV too low on silicon, on average, and 0.5 eV too high on germanium. Barriers for holes were 0.7 eV too high on average, and Al₂O₃'s and HfO₂'s on silicon 0.9 to 2.3 eV too high. Nine of the alloy channels weren't compared, SiGe among them. The channel's gap, which the barrier for electrons subtracts, is unchecked, as are the density, the permittivity and the bonds.", "properties": {}}, "caveats": ["The potential feels no long-range field, and it sets where the ions near the interface end up, and so the interface's dipole. Melting eight pairs again in r²SCAN moved their mean barriers by up to 0.7 eV, and the standard errors leave that out.", "A stack has a gap if r²SCAN gives it over 0.3 eV at its one k-point. The others are averaged in, and the mean is unsound if they are the majority.", "By our own rule, a cell is partly crystallised if its cations' strongest Bragg peak is over half a perfect crystal's. Glassy ones have 0.15 to 0.4 of it, and some lie between.", "The hybrid's gaps of these glasses can miss those of real films by about 2 eV either way. Silica's is 9.9 eV against a measured 8.9 (Afanas'ev and Stesmans, 2000)."], "this_stack": {"electron_barrier_ev": 1.586, "hole_barrier_ev": 2.032, "r2scan_gap_at_one_k_point_ev": 1.277}, "mean_of_all_stacks": {"electron_barrier_ev": 1.885, "hole_barrier_ev": 1.733, "percent_with_a_gap": 90.0}, "partly_crystallised": false, "strongest_bragg_peak_of_the_cations": 0.126, "mean_atom_of_the_channel_faces": {"bonds_to_insulator_anions": 1.875, "bonds_to_insulator_cations": 0.5, "bonds_along_the_face": 0.0, "share_with_under_four_bonds": 0.125}, "largest_force_left_ev_angstrom": 0.048, "quench_ps": 14.4, "structure_from_learned_potential": {"lattice_angstrom": [[11.782, 0.0, 0.0], [0.0, 11.782, 0.0], [0.0, 0.0, 34.562]], "sites_fractional": [["Ga", 0.0526, 0.0037, 0.4329], ["In", 0.2466, 0.2641, 0.4157], ["Ga", 0.0008, 0.5082, 0.4278], ["In", 0.3235, 0.7761, 0.4247], ["Ga", 0.4608, 0.0495, 0.4369], ["In", 0.7702, 0.2539, 0.4273], ["Ga", 0.5584, 0.5239, 0.4259], ["In", 0.7227, 0.7584, 0.4171], ["As", 0.1067, 0.3931, 0.3807], ["As", 0.3916, 0.1426, 0.3799], ["As", 0.1348, 0.862, 0.3875], ["As", 0.41, 0.6186, 0.3822], ["As", 0.6337, 0.373, 0.3833], ["As", 0.898, 0.1135, 0.3885], ["As", 0.591, 0.8966, 0.3839], ["As", 0.8934, 0.6421, 0.3855], ["Ga", 0.9953, 0.2462, 0.3415], ["In", 0.2512, 0.0001, 0.3424], ["Ga", 0.0105, 0.7551, 0.3413], ["In", 0.258, 0.5107, 0.3404], ["Ga", 0.5131, 0.2594, 0.339], ["In", 0.7497, 0.0015, 0.3432], ["Ga", 0.5064, 0.7569, 0.3393], ["In", 0.7619, 0.5089, 0.3413], ["As", 0.1151, 0.125, 0.2983], ["As", 0.385, 0.375, 0.2983], ["As", 0.1151, 0.625, 0.2983], ["As", 0.385, 0.875, 0.2983], ["As", 0.6151, 0.125, 0.2983], ["As", 0.885, 0.375, 0.2983], ["As", 0.6151, 0.625, 0.2983], ["As", 0.885, 0.875, 0.2983], ["Ga", 0.0, 0.0, 0.2557], ["In", 0.25, 0.25, 0.2557], ["Ga", 0.0, 0.5, 0.2557], ["In", 0.25, 0.75, 0.2557], ["Ga", 0.5, 0.0, 0.2557], ["In", 0.75, 0.25, 0.2557], ["Ga", 0.5, 0.5, 0.2557], ["In", 0.75, 0.75, 0.2557], ["As", 0.1151, 0.375, 0.2131], ["As", 0.385, 0.125, 0.2131], ["As", 0.1151, 0.875, 0.2131], ["As", 0.385, 0.625, 0.2131], ["As", 0.6151, 0.375, 0.2131], ["As", 0.885, 0.125, 0.2131], ["As", 0.6151, 0.875, 0.2131], ["As", 0.885, 0.625, 0.2131], ["Ga", 0.0, 0.25, 0.1704], ["In", 0.25, 0.0, 0.1704], ["Ga", 0.0, 0.75, 0.1704], ["In", 0.25, 0.5, 0.1704], ["Ga", 0.5, 0.25, 0.1704], ["In", 0.75, 0.0, 0.1704], ["Ga", 0.5, 0.75, 0.1704], ["In", 0.75, 0.5, 0.1704], ["As", 0.1151, 0.125, 0.1278], ["As", 0.385, 0.375, 0.1278], ["As", 0.1151, 0.625, 0.1278], ["As", 0.385, 0.875, 0.1278], ["As", 0.6151, 0.125, 0.1278], ["As", 0.885, 0.375, 0.1278], ["As", 0.6151, 0.625, 0.1278], ["As", 0.885, 0.875, 0.1278], ["Ga", 0.0004, 0.0008, 0.0865], ["In", 0.2516, 0.2498, 0.0855], ["Ga", 0.9937, 0.5054, 0.0825], ["In", 0.2496, 0.751, 0.0854], ["Ga", 0.4914, 0.007, 0.0869], ["In", 0.7391, 0.263, 0.0844], ["Ga", 0.5042, 0.4959, 0.0846], ["In", 0.7638, 0.7381, 0.0835], ["As", 0.1154, 0.3771, 0.043], ["As", 0.3912, 0.1355, 0.0415], ["As", 0.1218, 0.8816, 0.0438], ["As", 0.3795, 0.6185, 0.0422], ["As", 0.6224, 0.3942, 0.0366], ["As", 0.8847, 0.1335, 0.0481], ["As", 0.6096, 0.8723, 0.0497], ["As", 0.8907, 0.6227, 0.0311], ["Ga", 0.0162, 0.2394, 0.0019], ["In", 0.2344, 0.0317, 0.0022], ["Ga", 0.0048, 0.7814, 0.9951], ["In", 0.2585, 0.4812, 0.9979], ["Ga", 0.4895, 0.2778, 0.997], ["In", 0.7432, 0.0003, 0.0102], ["Ga", 0.535, 0.7147, 0.0109], ["In", 0.7334, 0.5251, 0.9776], ["Mg", 0.2263, 0.2566, 0.8585], ["Mg", 0.714, 0.7694, 0.6418], ["Mg", 0.5799, 0.5658, 0.6979], ["Mg", 0.4756, 0.8934, 0.9329], ["Mg", 0.5389, 0.3224, 0.5896], ["Mg", 0.5716, 0.9693, 0.8428], ["N", 0.4433, 0.4658, 0.6089], ["Mg", 0.6712, 0.3094, 0.8198], ["O", 0.0036, 0.8764, 0.5628], ["Mg", 0.3353, 0.8678, 0.6559], ["N", 0.0494, 0.5202, 0.7973], ["Mg", 0.7574, 0.0897, 0.8453], ["Mg", 0.5184, 0.6451, 0.9229], ["Mg", 0.4775, 0.213, 0.7783], ["N", 0.4184, 0.5084, 0.7131], ["Mg", 0.0053, 0.4714, 0.6009], ["Mg", 0.6927, 0.112, 0.4996], ["N", 0.0798, 0.1047, 0.9778], ["Ta", 0.3034, 0.3888, 0.7204], ["O", 0.1542, 0.4588, 0.625], ["Mg", 0.4403, 0.6434, 0.6285], ["Ta", 0.9732, 0.8093, 0.6857], ["Mg", 0.7886, 0.9915, 0.6859], ["O", 0.4203, 0.0342, 0.6597], ["Mg", 0.9634, 0.6669, 0.8174], ["Mg", 0.1573, 0.8131, 0.8548], ["Ta", 0.7659, 0.8559, 0.5131], ["O", 0.8735, 0.7248, 0.5216], ["N", 0.7963, 0.1087, 0.9591], ["N", 0.5605, 0.2341, 0.951], ["O", 0.8761, 0.7002, 0.7699], ["O", 0.0261, 0.0929, 0.5856], ["Mg", 0.9406, 0.7264, 0.5834], ["O", 0.6071, 0.6432, 0.6509], ["O", 0.2166, 0.6561, 0.8582], ["N", 0.6234, 0.6737, 0.9698], ["O", 0.0897, 0.7616, 0.9485], ["Mg", 0.3232, 0.9719, 0.5731], ["Ta", 0.5229, 0.7378, 0.8208], ["Ta", 0.0598, 0.9414, 0.6118], ["O", 0.15, 0.4352, 0.7113], ["Mg", 0.3413, 0.1072, 0.7076], ["Mg", 0.5103, 0.4943, 0.7675], ["Mg", 0.9263, 0.0959, 0.7756], ["Ta", 0.9372, 0.027, 0.9586], ["O", 0.2028, 0.0719, 0.7338], ["Mg", 0.9142, 0.3356, 0.5087], ["Mg", 0.7296, 0.5154, 0.639], ["O", 0.6682, 0.5609, 0.7444], ["Mg", 0.7446, 0.6154, 0.7902], ["O", 0.2169, 0.6786, 0.7501], ["O", 0.9941, 0.7893, 0.8573], ["Mg", 0.9519, 0.1534, 0.6343], ["Mg", 0.9896, 0.6968, 0.9072], ["O", 0.2624, 0.0819, 0.5299], ["N", 0.4487, 0.8778, 0.8106], ["Mg", 0.5273, 0.969, 0.6212], ["N", 0.5036, 0.0378, 0.8941], ["O", 0.4589, 0.8208, 0.6145], ["Mg", 0.3309, 0.0588, 0.9092], ["Mg", 0.4254, 0.4686, 0.8517], ["Mg", 0.2401, 0.9268, 0.4986], ["O", 0.1418, 0.1321, 0.4319], ["Mg", 0.107, 0.586, 0.5255], ["Mg", 0.8417, 0.4856, 0.8736], ["Mg", 0.4942, 0.7914, 0.5614], ["O", 0.2044, 0.4883, 0.9396], ["Mg", 0.4414, 0.9297, 0.7531], ["Mg", 0.0967, 0.5737, 0.7419], ["Mg", 0.1345, 0.5067, 0.8497], ["O", 0.2386, 0.4718, 0.5302], ["Mg", 0.5536, 0.5257, 0.5682], ["Mg", 0.8206, 0.3332, 0.5939], ["O", 0.0519, 0.2278, 0.67], ["N", 0.9647, 0.9878, 0.6574], ["N", 0.7098, 0.1893, 0.8902], ["Mg", 0.3851, 0.1652, 0.6247], ["Ta", 0.7441, 0.7623, 0.8693], ["O", 0.2096, 0.8528, 0.8036], ["Mg", 0.9844, 0.3786, 0.6879], ["O", 0.1683, 0.7295, 0.5045], ["O", 0.058, 0.6144, 0.5782], ["O", 0.3463, 0.8468, 0.7153], ["O", 0.8064, 0.63, 0.8421], ["Mg", 0.9614, 0.2358, 0.841], ["Mg", 0.0798, 0.0651, 0.6975], ["Mg", 0.1534, 0.6341, 0.629], ["O", 0.4456, 0.5017, 0.9083], ["O", 0.8078, 0.0021, 0.7494], ["O", 0.7885, 0.8726, 0.4605], ["N", 0.3342, 0.2797, 0.6815], ["Mg", 0.4816, 0.8863, 0.4903], ["Mg", 0.0971, 0.1797, 0.9217], ["O", 0.8022, 0.6542, 0.6058], ["N", 0.7597, 0.2721, 0.4867], ["N", 0.4895, 0.0868, 0.738], ["O", 0.5913, 0.3468, 0.7695], ["N", 0.6169, 0.8102, 0.5207], ["O", 0.067, 0.289, 0.8788], ["O", 0.3285, 0.9624, 0.9568], ["O", 0.3792, 0.7398, 0.9289], ["O", 0.2932, 0.6919, 0.6529], ["Mg", 0.1961, 0.1832, 0.7767], ["Mg", 0.1634, 0.1435, 0.4871], ["O", 0.6822, 0.4239, 0.5918], ["O", 0.4594, 0.6381, 0.5454], ["Mg", 0.3275, 0.6979, 0.5169], ["O", 0.7988, 0.1864, 0.6153], ["Mg", 0.5916, 0.376, 0.9109], ["Mg", 0.0563, 0.4178, 0.9212], ["O", 0.6506, 0.4137, 0.6791], ["Mg", 0.3769, 0.3959, 0.5025], ["N", 0.533, 0.0629, 0.4835], ["O", 0.6577, 0.7589, 0.7915], ["Mg", 0.1981, 0.856, 0.7479], ["Mg", 0.0298, 0.8161, 0.5085], ["N", 0.9935, 0.4867, 0.4807], ["N", 0.0654, 0.9751, 0.4868], ["O", 0.9855, 0.0298, 0.9072], ["Mg", 0.275, 0.6856, 0.8033], ["Mg", 0.9319, 0.9448, 0.8616], ["Mg", 0.7583, 0.0391, 0.5926], ["O", 0.0327, 0.779, 0.6324], ["N", 0.8379, 0.3728, 0.8226], ["O", 0.3475, 0.9387, 0.4521], ["Mg", 0.8079, 0.5858, 0.4851], ["O", 0.9777, 0.3014, 0.9529], ["O", 0.2625, 0.2077, 0.9116], ["O", 0.631, 0.9391, 0.9542], ["Mg", 0.3229, 0.3677, 0.9229], ["O", 0.5394, 0.3476, 0.8552], ["O", 0.2594, 0.2551, 0.5992], ["N", 0.8136, 0.803, 0.6939], ["Mg", 0.7125, 0.399, 0.7337], ["N", 0.8844, 0.8843, 0.98], ["N", 0.4411, 0.5993, 0.8086], ["O", 0.3265, 0.3043, 0.7661], ["O", 0.906, 0.4197, 0.5576], ["Mg", 0.477, 0.3849, 0.6612], ["Mg", 0.6607, 0.0925, 0.7552], ["Mg", 0.2942, 0.6021, 0.907], ["Mg", 0.5612, 0.6427, 0.4955], ["O", 0.2671, 0.2931, 0.4754], ["O", 0.4968, 0.3066, 0.5338], ["N", 0.0267, 0.2431, 0.7807], ["O", 0.2822, 0.1369, 0.8233], ["O", 0.4257, 0.7268, 0.4715], ["Mg", 0.3248, 0.6746, 0.7089], ["O", 0.9999, 0.538, 0.8876], ["Mg", 0.1589, 0.1779, 0.5642], ["O", 0.5425, 0.2348, 0.6383], ["Mg", 0.6232, 0.3805, 0.5007], ["Mg", 0.7887, 0.5404, 0.5641], ["O", 0.2723, 0.4144, 0.8631], ["N", 0.2147, 0.9537, 0.619], ["Mg", 0.2848, 0.4273, 0.5878], ["Mg", 0.4366, 0.1408, 0.528], ["N", 0.7506, 0.4394, 0.9243], ["O", 0.3622, 0.8621, 0.5333], ["O", 0.7074, 0.1404, 0.6959], ["O", 0.499, 0.4652, 0.472], ["Mg", 0.9663, 0.0391, 0.5326], ["Mg", 0.8571, 0.612, 0.7225], ["Mg", 0.241, 0.8376, 0.9335], ["Mg", 0.7914, 0.838, 0.7585], ["N", 0.7909, 0.0083, 0.5357], ["Mg", 0.5331, 0.1843, 0.8622], ["N", 0.6174, 0.131, 0.8128], ["O", 0.0511, 0.8941, 0.7231], ["O", 0.915, 0.0816, 0.8302], ["Mg", 0.8134, 0.2778, 0.9348], ["Mg", 0.7353, 0.8057, 0.9585], ["O", 0.2423, 0.9289, 0.8832], ["O", 0.6907, 0.9419, 0.6321], ["O", 0.8873, 0.4158, 0.6395], ["O", 0.6807, 0.5338, 0.5229], ["Mg", 0.1874, 0.308, 0.6487], ["Mg", 0.1389, 0.3761, 0.4976], ["Mg", 0.7021, 0.261, 0.6574], ["N", 0.7549, 0.9143, 0.8537], ["O", 0.0593, 0.2404, 0.5189], ["Mg", 0.5463, 0.1204, 0.685], ["O", 0.0087, 0.6544, 0.6986], ["Ta", 0.9522, 0.3934, 0.7821], ["N", 0.5824, 0.7377, 0.8744], ["N", 0.6738, 0.6155, 0.4475], ["O", 0.3667, 0.3564, 0.9784], ["Mg", 0.301, 0.9708, 0.8303], ["O", 0.4584, 0.0708, 0.5805], ["O", 0.8222, 0.7395, 0.9158], ["N", 0.8844, 0.4368, 0.7322], ["Ta", 0.6332, 0.1047, 0.9294]]}, "structure_after_r2scan": {"lattice_angstrom": [[11.782, 0.0, 0.0], [0.0, 11.782, 0.0], [0.0, 0.0, 34.562]], "sites_fractional": [["Ga", 0.0387, 0.9974, 0.4325], ["In", 0.2358, 0.2545, 0.4157], ["Ga", 0.9901, 0.5045, 0.4282], ["In", 0.314, 0.7708, 0.4235], ["Ga", 0.4476, 0.0437, 0.4382], ["In", 0.7613, 0.246, 0.4279], ["Ga", 0.5469, 0.5175, 0.4255], ["In", 0.7124, 0.7517, 0.4177], ["As", 0.1004, 0.3904, 0.3814], ["As", 0.3869, 0.1397, 0.3804], ["As", 0.1281, 0.858, 0.3873], ["As", 0.4052, 0.6164, 0.3812], ["As", 0.6285, 0.3686, 0.3836], ["As", 0.8927, 0.1107, 0.3883], ["As", 0.585, 0.8928, 0.3834], ["As", 0.8882, 0.6421, 0.3861], ["Ga", 0.9922, 0.2439, 0.3416], ["In", 0.2476, 0.9965, 0.3428], ["Ga", 0.0074, 0.7527, 0.3408], ["In", 0.2533, 0.5059, 0.3408], ["Ga", 0.5098, 0.2566, 0.3391], ["In", 0.7457, 0.9978, 0.3435], ["Ga", 0.5033, 0.7536, 0.3389], ["In", 0.7584, 0.5056, 0.3421], ["As", 0.1151, 0.125, 0.2983], ["As", 0.385, 0.375, 0.2983], ["As", 0.1151, 0.625, 0.2983], ["As", 0.385, 0.875, 0.2983], ["As", 0.6151, 0.125, 0.2983], ["As", 0.885, 0.375, 0.2983], ["As", 0.6151, 0.625, 0.2983], ["As", 0.885, 0.875, 0.2983], ["Ga", 0.0, 0.0, 0.2557], ["In", 0.25, 0.25, 0.2557], ["Ga", 0.0, 0.5, 0.2557], ["In", 0.25, 0.75, 0.2557], ["Ga", 0.5, 0.0, 0.2557], ["In", 0.75, 0.25, 0.2557], ["Ga", 0.5, 0.5, 0.2557], ["In", 0.75, 0.75, 0.2557], ["As", 0.1151, 0.375, 0.2131], ["As", 0.385, 0.125, 0.2131], ["As", 0.1151, 0.875, 0.2131], ["As", 0.385, 0.625, 0.2131], ["As", 0.6151, 0.375, 0.2131], ["As", 0.885, 0.125, 0.2131], ["As", 0.6151, 0.875, 0.2131], ["As", 0.885, 0.625, 0.2131], ["Ga", 0.0, 0.25, 0.1704], ["In", 0.25, 0.0, 0.1704], ["Ga", 0.0, 0.75, 0.1704], ["In", 0.25, 0.5, 0.1704], ["Ga", 0.5, 0.25, 0.1704], ["In", 0.75, 0.0, 0.1704], ["Ga", 0.5, 0.75, 0.1704], ["In", 0.75, 0.5, 0.1704], ["As", 0.1151, 0.125, 0.1278], ["As", 0.385, 0.375, 0.1278], ["As", 0.1151, 0.625, 0.1278], ["As", 0.385, 0.875, 0.1278], ["As", 0.6151, 0.125, 0.1278], ["As", 0.885, 0.375, 0.1278], ["As", 0.6151, 0.625, 0.1278], ["As", 0.885, 0.875, 0.1278], ["Ga", 0.0006, 0.9996, 0.0866], ["In", 0.2503, 0.2503, 0.0852], ["Ga", 0.9925, 0.5044, 0.0824], ["In", 0.2482, 0.7514, 0.0853], ["Ga", 0.4901, 0.0067, 0.0869], ["In", 0.7387, 0.2632, 0.0844], ["Ga", 0.5022, 0.4959, 0.0843], ["In", 0.7614, 0.739, 0.0832], ["As", 0.1068, 0.3704, 0.043], ["As", 0.3853, 0.1296, 0.0413], ["As", 0.1159, 0.8772, 0.0435], ["As", 0.3718, 0.6132, 0.0424], ["As", 0.6165, 0.3892, 0.0366], ["As", 0.8794, 0.1276, 0.0493], ["As", 0.6026, 0.8683, 0.0497], ["As", 0.884, 0.6181, 0.0315], ["Ga", 0.0046, 0.231, 0.0024], ["In", 0.2258, 0.0272, 0.0018], ["Ga", 0.9942, 0.7762, 0.9958], ["In", 0.25, 0.4737, 0.9983], ["Ga", 0.4809, 0.271, 0.9972], ["In", 0.737, 0.9954, 0.0113], ["Ga", 0.5257, 0.7102, 0.0114], ["In", 0.7224, 0.518, 0.9778], ["Mg", 0.2101, 0.2471, 0.8587], ["Mg", 0.694, 0.7583, 0.6425], ["Mg", 0.5616, 0.5526, 0.6979], ["Mg", 0.4621, 0.886, 0.9327], ["Mg", 0.5207, 0.3106, 0.5899], ["Mg", 0.5542, 0.9627, 0.8424], ["N", 0.4251, 0.4541, 0.6093], ["Mg", 0.6561, 0.3012, 0.8192], ["O", 0.9852, 0.864, 0.5622], ["Mg", 0.3177, 0.854, 0.656], ["N", 0.0324, 0.5086, 0.798], ["Mg", 0.7422, 0.0782, 0.8449], ["Mg", 0.5045, 0.6364, 0.924], ["Mg", 0.4633, 0.2024, 0.7779], ["N", 0.4005, 0.4954, 0.7134], ["Mg", 0.9867, 0.4592, 0.6008], ["Mg", 0.6781, 0.1009, 0.5], ["N", 0.0692, 0.0974, 0.9782], ["Ta", 0.2853, 0.3759, 0.7203], ["O", 0.1347, 0.4466, 0.6254], ["Mg", 0.4213, 0.6289, 0.6285], ["Ta", 0.9549, 0.7966, 0.6852], ["Mg", 0.7733, 0.9808, 0.6861], ["O", 0.4021, 0.0215, 0.6599], ["Mg", 0.9457, 0.6551, 0.8176], ["Mg", 0.1405, 0.8013, 0.855], ["Ta", 0.7478, 0.8444, 0.5139], ["O", 0.8549, 0.7114, 0.5212], ["N", 0.7853, 0.0996, 0.9606], ["N", 0.554, 0.2283, 0.9519], ["O", 0.8587, 0.6875, 0.7699], ["O", 0.0094, 0.0814, 0.585], ["Mg", 0.9223, 0.7148, 0.5832], ["O", 0.5881, 0.6318, 0.6515], ["O", 0.2012, 0.645, 0.859], ["N", 0.6126, 0.6661, 0.9706], ["O", 0.075, 0.755, 0.9488], ["Mg", 0.3036, 0.9621, 0.5726], ["Ta", 0.5065, 0.7286, 0.8216], ["Ta", 0.0424, 0.9292, 0.6112], ["O", 0.1318, 0.4216, 0.7119], ["Mg", 0.3249, 0.0972, 0.7077], ["Mg", 0.4913, 0.4851, 0.7675], ["Mg", 0.9118, 0.0834, 0.776], ["Ta", 0.9261, 0.019, 0.9592], ["O", 0.1846, 0.0638, 0.7331], ["Mg", 0.8998, 0.3258, 0.5088], ["Mg", 0.7102, 0.5044, 0.6386], ["O", 0.6498, 0.5508, 0.7446], ["Mg", 0.7266, 0.6047, 0.7904], ["O", 0.2009, 0.6622, 0.7506], ["O", 0.9769, 0.7782, 0.8576], ["Mg", 0.9348, 0.1414, 0.6336], ["Mg", 0.9727, 0.688, 0.9079], ["O", 0.2445, 0.0712, 0.5299], ["N", 0.4326, 0.8687, 0.8114], ["Mg", 0.507, 0.9567, 0.6206], ["N", 0.4894, 0.0309, 0.8944], ["O", 0.4408, 0.8073, 0.6147], ["Mg", 0.3159, 0.0488, 0.9081], ["Mg", 0.4118, 0.4593, 0.8525], ["Mg", 0.2232, 0.9159, 0.4976], ["O", 0.132, 0.123, 0.4322], ["Mg", 0.0886, 0.5758, 0.5255], ["Mg", 0.8271, 0.4744, 0.8739], ["Mg", 0.4741, 0.7782, 0.5614], ["O", 0.1911, 0.4776, 0.9405], ["Mg", 0.424, 0.917, 0.7531], ["Mg", 0.0787, 0.5606, 0.7419], ["Mg", 0.1183, 0.4961, 0.8504], ["O", 0.2224, 0.4637, 0.5297], ["Mg", 0.5335, 0.5114, 0.5672], ["Mg", 0.801, 0.3219, 0.5937], ["O", 0.0337, 0.2154, 0.6698], ["N", 0.9462, 0.976, 0.6567], ["N", 0.6988, 0.1756, 0.8908], ["Mg", 0.3668, 0.154, 0.6253], ["Ta", 0.7277, 0.7514, 0.8693], ["O", 0.1924, 0.8386, 0.8036], ["Mg", 0.9661, 0.3668, 0.6877], ["O", 0.1498, 0.7183, 0.504], ["O", 0.0395, 0.6023, 0.5784], ["O", 0.33, 0.8314, 0.7158], ["O", 0.7898, 0.6177, 0.8423], ["Mg", 0.9448, 0.2252, 0.8418], ["Mg", 0.0642, 0.0524, 0.6963], ["Mg", 0.1328, 0.622, 0.6299], ["O", 0.4321, 0.4918, 0.9095], ["O", 0.792, 0.9904, 0.7501], ["O", 0.7706, 0.8669, 0.4618], ["N", 0.3161, 0.2677, 0.6812], ["Mg", 0.465, 0.8768, 0.4907], ["Mg", 0.0832, 0.1705, 0.9218], ["O", 0.7832, 0.6436, 0.6057], ["N", 0.7448, 0.2614, 0.4876], ["N", 0.4738, 0.0738, 0.7382], ["O", 0.5732, 0.3385, 0.77], ["N", 0.5991, 0.7997, 0.5215], ["O", 0.0509, 0.2801, 0.8794], ["O", 0.3159, 0.9543, 0.9564], ["O", 0.3643, 0.7292, 0.93], ["O", 0.2742, 0.6784, 0.6531], ["Mg", 0.1781, 0.172, 0.7766], ["Mg", 0.1481, 0.1348, 0.4872], ["O", 0.6634, 0.4125, 0.5918], ["O", 0.4411, 0.6256, 0.5446], ["Mg", 0.3096, 0.686, 0.5156], ["O", 0.781, 0.175, 0.6156], ["Mg", 0.5764, 0.3713, 0.9122], ["Mg", 0.0409, 0.4095, 0.9225], ["O", 0.6328, 0.4025, 0.6794], ["Mg", 0.3624, 0.3883, 0.5016], ["N", 0.5175, 0.0535, 0.4853], ["O", 0.6415, 0.7485, 0.7925], ["Mg", 0.1807, 0.8371, 0.7478], ["Mg", 0.0115, 0.805, 0.5072], ["N", 0.9778, 0.4769, 0.4807], ["N", 0.0486, 0.9655, 0.4865], ["O", 0.9728, 0.0189, 0.9077], ["Mg", 0.2584, 0.6718, 0.8038], ["Mg", 0.9148, 0.9341, 0.8624], ["Mg", 0.74, 0.0275, 0.5937], ["O", 0.0142, 0.7668, 0.6322], ["N", 0.8227, 0.3615, 0.8235], ["O", 0.3357, 0.9315, 0.4522], ["Mg", 0.7923, 0.5748, 0.485], ["O", 0.9627, 0.2936, 0.9543], ["O", 0.2484, 0.1983, 0.9121], ["O", 0.6182, 0.9308, 0.9538], ["Mg", 0.3091, 0.3574, 0.9234], ["O", 0.5284, 0.3406, 0.8565], ["O", 0.2418, 0.244, 0.5992], ["N", 0.7958, 0.7919, 0.6941], ["Mg", 0.6942, 0.3887, 0.7337], ["N", 0.8718, 0.8771, 0.9813], ["N", 0.4249, 0.5906, 0.8095], ["O", 0.3105, 0.2912, 0.7658], ["O", 0.8873, 0.4087, 0.5576], ["Mg", 0.4584, 0.3724, 0.6611], ["Mg", 0.6455, 0.0808, 0.7554], ["Mg", 0.2796, 0.592, 0.9077], ["Mg", 0.5452, 0.633, 0.4951], ["O", 0.2541, 0.2835, 0.4756], ["O", 0.4805, 0.299, 0.534], ["N", 0.0098, 0.2323, 0.7814], ["O", 0.2598, 0.1243, 0.824], ["O", 0.4091, 0.718, 0.4712], ["Mg", 0.3074, 0.6591, 0.7089], ["O", 0.9843, 0.5289, 0.8886], ["Mg", 0.1411, 0.1687, 0.5638], ["O", 0.5257, 0.2222, 0.6388], ["Mg", 0.6077, 0.3698, 0.4999], ["Mg", 0.7704, 0.5302, 0.5637], ["O", 0.2584, 0.4045, 0.8637], ["N", 0.1964, 0.9405, 0.6192], ["Mg", 0.2669, 0.4172, 0.5878], ["Mg", 0.4186, 0.1319, 0.5282], ["N", 0.7374, 0.4311, 0.9248], ["O", 0.3433, 0.8504, 0.5333], ["O", 0.6916, 0.1292, 0.6966], ["O", 0.485, 0.4565, 0.4711], ["Mg", 0.9487, 0.0243, 0.5328], ["Mg", 0.84, 0.5995, 0.7225], ["Mg", 0.2271, 0.8288, 0.9338], ["Mg", 0.7739, 0.8255, 0.7581], ["N", 0.7729, 0.9956, 0.5371], ["Mg", 0.523, 0.1773, 0.863], ["N", 0.602, 0.1229, 0.8129], ["O", 0.0362, 0.8793, 0.7224], ["O", 0.9001, 0.07, 0.8306], ["Mg", 0.7969, 0.268, 0.9361], ["Mg", 0.7233, 0.7991, 0.959], ["O", 0.2273, 0.917, 0.8831], ["O", 0.6701, 0.9323, 0.6334], ["O", 0.8684, 0.404, 0.6395], ["O", 0.6628, 0.5216, 0.5226], ["Mg", 0.1691, 0.2965, 0.6485], ["Mg", 0.1247, 0.3675, 0.4964], ["Mg", 0.6851, 0.25, 0.6579], ["N", 0.7375, 0.9036, 0.8543], ["O", 0.0455, 0.2338, 0.5188], ["Mg", 0.5315, 0.104, 0.6846], ["O", 0.991, 0.6414, 0.6983], ["Ta", 0.9358, 0.3822, 0.7825], ["N", 0.5662, 0.7257, 0.875], ["N", 0.6611, 0.6088, 0.448], ["O", 0.3575, 0.349, 0.9788], ["Mg", 0.2827, 0.9589, 0.8296], ["O", 0.4389, 0.0607, 0.5807], ["O", 0.8057, 0.7297, 0.9162], ["N", 0.8664, 0.4247, 0.7327], ["Ta", 0.6202, 0.0949, 0.9297]]}, "definitions": "The barrier for holes is the channel's valence edge less the insulator's, and that for electrons is the insulator's conduction edge less the channel's. By our own rule, the glass's valence edge passes over one filled level for every 20 anions, which in oxides usually puts it 0.2 to 0.7 eV under the highest, and with nitrogen can put it further. Its conduction edge passes over up to as many empty levels that are spread over fewer than ten atoms.", "run_times": ["r²SCAN and HSE06 on the channel's crystal in our DFT code (8 atoms): 279 s on 16 vCPUs (AMD EPYC).", "melt, quench and vibrations of the glass with PET-MAD, 6 runs (140 atoms): 1,659 to 4,506 s each on 4 vCPUs (AMD EPYC, Intel Xeon).", "r²SCAN relaxation of the glass in our DFT code, 6 runs (140 atoms): 149 to 463 s each on 16 vCPUs (AMD EPYC, Intel Xeon).", "levels of the glass in our DFT code, once with HSE06 and twice with dielectric-dependent PBE0, 6 runs (140 atoms): 396 to 1,969 s each on 16 vCPUs (AMD EPYC, Intel Xeon).", "melt and quench of the insulator on the channel with PET-MAD, 10 runs (280 atoms): 936 to 1,945 s each on 16 vCPUs (AMD EPYC, Intel Xeon).", "r²SCAN relaxation of the stack in our DFT code, 10 runs (280 atoms): 390 to 1,287 s each on 16 vCPUs (AMD EPYC, Intel Xeon)."]}